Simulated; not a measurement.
{"formula": "SbSeI", "space_group": "Pnma", "property": "the optical frequencies, with the atoms that move in each", "method": {"name": "lattice dynamics at Γ, starting from the crystal as relaxed in PBEsol", "program": "our DFT code", "run_in": "PBEsol", "as_run": ["Our DFT code calculated the vibrations at Γ by perturbation theory in PBEsol, for the relaxed crystal."], "in_general": "The harmonic frequencies at the zone centre of the primitive cell are calculated in the ground state's own method and magnetic order, for a metal or an insulator. They leave out the longitudinal shift, anharmonicity and the rest of the zone, so they can't show that a crystal is stable. Against 15 or more crystals' measurements, r²SCAN's and HSE06's highest frequency was typically 2 or 3% off, more if soft. Our DFT code gives the force constants, or VASP the forces on displaced atoms, from which our own scripts take them. The scripts impose the crystal's symmetry and the acoustic sum rule, and find the modes."}, "notes": ["Our DFT code calculated the vibrations at Γ by perturbation theory in PBEsol, for the relaxed crystal."], "structure": {"cell": {"a": 8.625, "b": 4.094, "c": 10.481}, "sites": [["Sb", "4c", 0.1193, 0.25, 0.1295], ["Se", "4c", 0.3308, 0.25, 0.4537], ["I", "4c", 0.022, 0.25, 0.6759]], "relaxed_in": "PBEsol", "starting_structure": "a measured one from the Crystallography Open Database"}, "values": {"lowest_optical_vibration_at_Γ_in_cm⁻¹": 25, "highest_vibration_at_Γ_without_the_longitudinal_shift_in_cm⁻¹": 207}, "notes_on_the_results": {"notes": ["Optical vibrations at Γ in cm⁻¹, each with the element that has the largest share of its kinetic energy: 25 (55% Sb), 30 (48% I), 40 (65% I), 44 (55% Sb), 45 (69% I), 52 (80% Sb), 54 (51% I), 55 (72% Sb), 56 (66% I), 57 (91% I), 60 (63% I), 63 (72% I), 68 (54% I), 72 (85% I), 77 (79% I), 93 (46% Sb), 97 (53% I), 100 (52% Sb), 102 (59% I), 111 (35% Sb), 119 (39% Se), 128 (76% Se), 130 (78% Se), 138 (94% Se), 140 (92% Se), 169 (64% Se), 175 (63% Se), 180 (57% Se), 183 (50% Sb), 201 (70% Se), 206 (57% Se), 206 (70% Se), 207 (60% Se). In a polar crystal these are the transverse frequencies.", "Each element's frequency in cm⁻¹, if one of its atoms moved in every primitive cell, all in step, with the other atoms held, as a root mean square over sites and directions: Sb 113, Se 148 and I 70. The root mean square of all the frequencies at Γ, with the three acoustic ones as zero, is 115 cm⁻¹."]}, "run_times": {"this_calculation": ["Our DFT code, PBEsol DFPT Γ-point phonons with their ground state, 2 runs (12 atoms): 1.7 min (72 k-points) and 4.8 min (240 k-points) on 16 vCPUs (AMD EPYC)."]}}